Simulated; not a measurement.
{"formula": "CaGa2S4", "space_group": "Cccm", "property": "band gap under pressure", "method": {"name": "r²SCAN, from cells of slightly less and more volume with the shape and atoms relaxed, at 0 K", "program": "dft", "known_error": "In our tests of r²SCAN on nine mostly stiff crystals without moments, the gap's dE/d ln V was on average 1.0 eV from the measured one and its dE/dP 7 meV per GPa, though a soft crystal's error per GPa can be many times that."}, "notes": ["The remaining notes are on the crystal's structure and ground state.", "A real form can lie above another if it is made at high pressure or temperature. DFT can also misrank two forms, as r²SCAN puts rutile above anatase, and hcp Co above bcc.", "The gap in r²SCAN is typically 20 to 30% too narrow, by our tests."], "caution": "Some of these results are doubtful; see the notes after them.", "values": {"gap_slope_with_pressure_meV_per_GPa": -3.4, "gap_slope_with_log_volume_eV": 0.14, "least_direct_gap_slope_with_log_volume_eV": -0.59, "hydrostatic_bulk_modulus_GPa": 41.9}, "structure": {"cell": {"a": 6.011, "b": 10.149, "c": 10.18}, "sites": [["Ca", "4a", 0, 0, 0.25], ["Ga", "8l", 0.0016, 0.2663, 0], ["S", "8k", 0.25, 0.25, 0.1697], ["S", "8l", 0.227, 0.9186, 0]], "relaxed_in": "r²SCAN", "starting_structure": "a calculated one from the Materials Project"}, "ground_state": {"method": "r²SCAN", "program": "dft", "energy_above_hull_meV_per_atom": 18, "band_gap_eV": 3.06, "magnetic_order": "none"}, "notes_on_the_results": {"notes": ["With 2% less and more volume (steps of 0.02 in ln V), and the shape and atoms relaxed, the pressure changes by +0.88 and −0.80 GPa, which is a bulk modulus of 41.9 GPa. Each 1% of volume changes a by 0.18%, b by 0.44% and c by 0.38%.", "The r²SCAN gap changes by −2 meV when squeezed and by +4 meV when stretched, so dE/d ln V is 0.14 eV and dE/dP is −3.4 meV per GPa.", "The least direct gap changes by +13 meV when squeezed and by −11 meV when stretched, so its dE/d ln V is −0.59 eV and its dE/dP is 14.1 meV per GPa.", "A slope of under 1 eV in the volume is within the method's error, so even its sign is unsure.", "The remaining notes are on the crystal's structure and ground state.", "The crystal lies 18 meV per atom above another structure of this formula, one from the Materials Project in space group Fddd."]}, "run_times": {"this_property": ["r²SCAN relaxation in a fixed cell, 6 runs (14 atoms, 120 k-points): from 8 s (2 steps) to 41 s (4 steps) on 16 vCPUs (AMD EPYC), summing to 2.1 min.", "r²SCAN single point with band energies, 3 runs (14 atoms, 32 k-points, bands at 52 k-points): 5 to 7 s each on 16 vCPUs, summing to 18 s.", "Together these used 39 vCPU-minutes."]}}